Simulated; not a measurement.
{"formula": "Sr4Te2SeS", "space_group": "P2/m", "property": "band gap under pressure", "method": {"name": "r²SCAN+rVV10, from cells of slightly less and more volume with the shape and atoms relaxed, at 0 K", "program": "dft", "known_error": "In our tests of r²SCAN on nine mostly stiff crystals without moments, the gap's dE/d ln V was on average 1.0 eV from the measured one and its dE/dP 7 meV per GPa, though a soft crystal's error per GPa can be many times that."}, "notes": ["The slopes leave out spin–orbit coupling, which can change them.", "The remaining notes are on the crystal's structure and ground state.", "The gap in r²SCAN+rVV10 is typically 20 to 30% too narrow, by our tests.", "With spin–orbit coupling a gap in r²SCAN+rVV10 is usually too narrow, so it needn't be nearer the real one than the gap without."], "values": {"gap_slope_with_pressure_meV_per_GPa": -63.2, "gap_slope_with_log_volume_eV": 2.69, "least_direct_gap_slope_with_log_volume_eV": 2.69, "hydrostatic_bulk_modulus_GPa": 42.5}, "structure": {"cell": {"a": 7.82, "b": 4.514, "c": 7.861, "beta": 109.36}, "sites": [["Sr", "2m", 0.2478, 0, 0.7316], ["Sr", "2n", 0.2606, 0.5, 0.2706], ["Te", "1a", 0, 0, 0], ["Te", "1e", 0.5, 0.5, 0], ["Se", "1f", 0, 0.5, 0.5], ["S", "1g", 0.5, 0, 0.5]], "relaxed_in": "r²SCAN+rVV10", "starting_structure": "a calculated one from the Alexandria database"}, "ground_state": {"method": "r²SCAN+rVV10", "program": "dft", "energy_above_hull_meV_per_atom": 32, "band_gap_eV": 2.04, "band_gap_with_spin_orbit_eV": 1.8, "magnetic_order": "none"}, "notes_on_the_results": {"notes": ["With 2% less and more volume (steps of 0.02 in ln V), and the shape and atoms relaxed, the pressure changes by +0.89 and −0.81 GPa, which is a bulk modulus of 42.5 GPa. Each 1% of volume changes a by 0.34%, b by 0.34% and c by 0.33%, and the angles too.", "The r²SCAN+rVV10 gap changes by −55 meV when squeezed and by +52 meV when stretched, so dE/d ln V is 2.69 eV and dE/dP is −63.2 meV per GPa.", "The gap stays direct, so the least direct gap has nearly the same slope."]}, "run_times": {"this_property": ["r²SCAN+rVV10 relaxation in a fixed cell, 7 runs (8 atoms, 128 k-points): from 4 s (1 step) to 14 s (3 steps) on 16 vCPUs (AMD EPYC), summing to 65 s.", "r²SCAN+rVV10 single point with band energies, 3 runs (8 atoms, bands at 46 k-points): from 14 s (36 k-points) to 15 s (32 k-points) on 4 vCPUs (AMD EPYC), summing to 44 s.", "Together these used 20 vCPU-minutes."]}}